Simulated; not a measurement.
{"formula": "Ni3S2", "space_group": "P-42_1m", "property": "plasma frequency and Fermi velocity", "method": {"name": "r²SCAN", "program": "The DFT code and BoltzTraP2 26.3.1", "known_error": "In our tests on 28 metals, its plasma frequencies missed the measured ones by 13% in the median and were mostly too high, most of all in the magnets Fe and FeSn, at 1.7 and 2.6 times the measured."}, "notes": ["BoltzTraP2 interpolated the bands from 165 irreducible k-points. The sums over the Fermi surface are at 300 K, without spin–orbit coupling. The plasma frequency is Drude's, unscreened. All electrons are taken to have one mean free path λ, which isn't calculated. Correlations that make electrons heavier are left out.", "These are the figures of the magnetic order that is given, and can change much with that order."], "caution": "The crystal's structure or ground state is in some doubt; see the notes after the results.", "structure": {"cell": {"a": 5.998, "c": 3.707}, "sites": [["Ni", "2a", 0, 0, 0], ["Ni", "4e", 0.1445, 0.6445, 0.2509], ["S", "4e", 0.2837, 0.7837, 0.753]], "relaxed_in": "r²SCAN", "starting_structure": "a calculated one from the Open Quantum Materials Database"}, "values": {"plasma_frequency_eV": 2.85, "rms_fermi_velocity_1e5_m_per_s": 2.48, "resistivity_times_mean_free_path_1e-16_ohm_m2": 16.5, "lowest_plasma_frequency_eV": 2.15, "highest_plasma_frequency_eV": 3.89, "resistivity_times_mean_free_path_along_best_axis_1e-16_ohm_m2": 9.07, "resistivity_times_mean_free_path_along_worst_axis_1e-16_ohm_m2": 27.8, "spin_polarisation_of_current_percent": 7}, "ground_state": {"method": "r²SCAN", "program": "dft", "energy_above_hull_meV_per_atom": 40, "magnetic_order": "ferromagnetic", "kind_of_order_is_decided_in_this_method": false}, "notes_on_the_results": {"notes": ["The plasma frequency is 2.15 eV in the ab plane and 3.89 along c, with a root mean square of 2.85.", "The resistivity times λ is 27.8 × 10⁻¹⁶ Ω m² in the ab plane and 9.07 along c, with a harmonic mean of 16.5.", "The mean plasma frequency is 2.08 eV for the majority spin and 1.95 eV for the minority spin, which add in squares. In these sums the two spins have 0.30 and 0.38 states per eV and atom, with root-mean-square velocities of 2.73 and 2.26 × 10⁵ m/s. With one relaxation time, the current's spin polarisation is 7%, in favour of the majority spin.", "The remaining notes are on the crystal's structure and ground state.", "The crystal lies 40 meV per atom above another structure of this formula, a measured one (COD 9000564) in space group R32.", "The magnetic order is undecided, since the lowest states are too close to rank with confidence. DFT often gives a metal weak moments that the real one lacks, so this one's may not be real."]}, "run_times": {"this_property": ["r²SCAN single point with band energies, 3 runs (10 atoms, 648 k-points, spin-polarised): from 13 s (bands at 165 k-points) to 51 s (bands at 320 k-points) on 16 vCPUs, summing to 96 s.", "BoltzTraP2, band interpolation and Boltzmann transport, 2 runs (10 atoms, 12 bands): 4 s (69 irreducible k-points) and 5 s (165 irreducible k-points) on 4 vCPUs (Intel Xeon).", "Together these used 26 vCPU-minutes."]}}